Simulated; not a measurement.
{"formula": "Ca2Cu2US5", "space_group": "C2/m", "property": "Bader charges", "method": {"name": "r²SCAN, with Bader's analysis of the density", "program": "our DFT code", "known_error": "In our tests on over 100 crystals, our DFT code's and VASP's mean charges of an element differed by 0.01 e in the median, and by about 0.3 e at most, in perchlorates, where our DFT code's match a calculation with all the electrons."}, "notes": ["Sites are numbered by element in the order of the structure's list, and are given only where an element's atoms differ by 0.05 e or more.", "A Bader charge is not an oxidation state: in a salt it's usually smaller, and in an alloy it also counts how the atoms share the space.", "Our own script averages the atoms' charges, and gives any maximum of the density on a bond between two like atoms of a non-metal or metalloid to those atoms.", "The values leave out spin–orbit coupling.", "The remaining notes are on the crystal's structure and ground state.", "A partly filled 5f shell has several states in r²SCAN, and a calculation can end in one that is up to 0.1 eV per atom above the lowest, with another gap and another ranking of the magnetic orders.", "The ground state's moments on uranium are the spins alone, without the orbital moments that spin–orbit coupling brings. The real moments on uranium, and their order, may be quite different, or they may vanish.", "r²SCAN puts the filled 5f levels of uranium too high and the empty ones too low, so the real gap may be much wider than r²SCAN's.", "The ground state's two gaps alone don't show whether spin–orbit coupling has inverted the bands.", "With spin–orbit coupling a gap in r²SCAN is usually too narrow, unless the bands are inverted, so it needn't be nearer the real one than the gap without.", "r²SCAN can choose the wrong magnetic order, or give one to a crystal that really has none."], "caution": "The crystal's structure or ground state is in some doubt; see the notes after the results.", "values": {"mean_charges_e": {"Ca": 1.55, "Cu": 0.46, "U": 2.02, "S": -1.21}, "charges_of_unlike_sites_e": {"S1": -1.31, "S2": -1.17, "S3": -1.19}, "mean_basin_volumes_Å3": {"Ca": 13.9, "Cu": 13.1, "U": 19.0, "S": 26.7}}, "structure": {"cell": {"a": 12.501, "b": 3.86, "c": 9.376, "beta": 114.19}, "sites": [["Ca", "4i", 0.16, 0, 0.6933], ["Cu", "4i", 0.4333, 0, 0.6972], ["U", "2a", 0, 0, 0], ["S", "2d", 0, 0.5, 0.5], ["S", "4i", 0.1668, 0, 0.2956], ["S", "4i", 0.3857, 0, 0.0898]], "relaxed_in": "r²SCAN", "starting_structure": "a calculated one, made by putting other elements into a structure from the Materials Project or the Crystallography Open Database and relaxing it with the learned potential PET-OMat"}, "ground_state": {"method": "r²SCAN", "program": "our DFT code", "energy_above_hull_meV_per_atom": 26, "magnetic_order": "ferromagnetic", "kind_of_order_is_decided_in_this_method": false}, "notes_on_the_results": {"notes": ["The remaining notes are on the crystal's structure and ground state.", "The magnetic order is undecided, since the lowest states are too close to rank with confidence.", "The gap depends on the order: in r²SCAN and on the same k-points, another state, with opposed spins and no net moment, has a gap that is 0.09 eV wider."]}, "run_times": {"this_property": ["Our DFT code, r²SCAN single point with Bader charges (10 atoms, 288 k-points, spin-polarised): 3.4 min on 16 vCPUs (Intel Xeon)."]}}